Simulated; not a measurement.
{"formula": "YAu2In", "space_group": "Fm-3m", "property": "electron–phonon coupling and superconductivity", "method": {"name": "Harmonic phonons and their coupling to the electrons by linear response in PBEsol, with spin–orbit coupling, and then the isotropic Eliashberg equations, with an assumed μ* of 0.13, the conventional value (arXiv:cond-mat/9604124), which we take at the phonons' root mean square energy", "program": "dft", "known_error": "In our tests on 11 heavy superconductors it gave 0.4 to 3.4 times the measured transition temperatures, and typically 0.8 times."}, "notes": ["The mesh of phonons stands for a supercell 12 Å wide. The electrons' smearing of 0.4 eV, with which the phonons were calculated, can hide a weak charge-density wave. For the sums over the Fermi surface, the phonons and their coupling were interpolated onto a much denser mesh.", "Our own script gets the gap at 0 K, which is Δ and not 2Δ, from the isotropic transition by Mitrović's fit, the coherence length from that gap, and the penetration depth from λ and the plasma energy, as means over directions for a crystal without defects.", "It's in PBEsol since we don't run r²SCAN's linear response with spin–orbit coupling."], "caution": "Some of these results are doubtful; see the notes after them.", "values": {"electron_phonon_coupling_lambda": 0.81, "lambda_by_the_element_that_moves": {"Y": 0.12, "Au": 0.58, "In": 0.11}, "three_lowest_branches_share_of_lambda_percent": 67, "most_strongly_coupled_share_of_the_zone_that_gives_half_of_lambda_percent": 36, "superconducting_temperature_K": 2.0, "superconducting_temperature_at_other_mu_star_K": {"0.10": 2.6, "0.16": 1.5}, "superconducting_temperature_anisotropic_K": 2.2, "superconducting_temperature_by_mcmillans_formula_K": 2.3, "superconducting_temperature_by_allen_and_dynes_formula_K": 2.4, "superconducting_gap_meV": 0.32, "gap_spread_percent": 60, "london_penetration_depth_nm": 44, "coherence_length_nm": 300, "sommerfeld_coefficient_with_phonon_enhancement_mJ_per_K2_per_mol_of_formula_units": 7.2, "states_of_both_spins_at_fermi_level_per_eV_per_atom": 0.42, "plasma_energy_eV": 6.1, "root_mean_square_fermi_speed_1e6_m_per_s": 0.83, "coupling_weighted_logarithmic_mean_phonon_energy_meV": 5.1, "coupling_weighted_root_mean_square_phonon_energy_meV": 8.2, "lambda_times_mean_square_phonon_energy_meV2": 54, "phonon_energy_below_which_half_of_lambda_lies_meV": 4.4, "highest_phonon_energy_meV": 21}, "structure": {"cell": {"a": 6.951}, "sites": [["Y", "4a", 0, 0, 0], ["Au", "8c", 0.25, 0.25, 0.25], ["In", "4b", 0.5, 0.5, 0.5]], "relaxed_in": "r²SCAN", "starting_structure": "a measured one from the Crystallography Open Database"}, "ground_state": {"method": "r²SCAN", "program": "dft", "energy_above_hull_meV_per_atom": 0, "magnetic_order": "none"}, "notes_on_the_results": {"notes": ["The values aren't for the structure given, but for the one to which it relaxes again in PBEsol without spin–orbit coupling, where its volume is 2.8% smaller.", "The density of states is averaged over much less than 0.1 eV, and a mean over that range differs from it.", "The anisotropic transition temperature is from equations that let the gap vary over the Fermi surface, and follow the density of states away from the Fermi level. At a quarter of that temperature, the middle 90% of the states at the Fermi level have gaps of 0.21 to 0.42 meV, a spread of 60% of their mean.", "With an eighth of the points on the mesh for the Fermi surface, λ comes out 2% higher, and the transition within 0.1 K. The density of states on the mesh for the Fermi surface is 3% above the converged one, so λ is probably about as much too high. The figure that is given for the states at the Fermi level is the converged one, and not the mesh's. The phonons' own mesh wasn't refined. At q = (0.5, 0.5, 0.5) in the reciprocal axes of the cell that is given, where a distortion would double the primitive cell, the phonons are merely interpolated, so an instability there could be missed."]}, "run_times": {"this_property": ["PBEsol single point (4 atoms, 5×5×5 k-mesh): 3 s on 4 vCPUs (AMD EPYC 9R45).", "PBEsol relaxation (4 atoms, 432 k-points, 5 steps): 4 s on 4 vCPUs (Intel Xeon 6975P-C).", "PBEsol relaxation (4 atoms, 14×14×14 k-mesh, 4 steps): 10 s on 16 vCPUs (AMD EPYC).", "PBEsol+SOC DFPT electron–phonon coupling with its ground state, Boltzmann resistivity and Eliashberg equations (4 atoms, 432 k-points, 16-point q-mesh, 8,192-point fine k- and q-mesh): 13 min on 60 vCPUs (Intel Xeon).", "Together these used 13 vCPU-hours."]}}